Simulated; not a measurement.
{"formula": "CsAgCeCl6", "space_group": "P-31c", "property": "spin–orbit splittings at the band edges", "method": {"name": "r²SCAN with spin–orbit coupling", "program": "dft", "known_error": "In our tests on 11 semiconductors with no atom heavier than tellurium, r²SCAN's split-off energies were typically 5% under the measured ones (in Carrier and Wei, arXiv:cond-mat/0403409), while its gaps are usually too narrow, and its spin splittings have had only one test against measurement (Sakano et al., arXiv:1205.3005)."}, "notes": ["The bands, and so the gap, were made self-consistent with spin–orbit coupling, with no atom moved.", "The crystal has an inversion, which with time reversal keeps every level twofold, so no band's spins are split.", "Coordinates of k are in the reciprocal axes of the conventional cell.", "The remaining notes are on the crystal's structure and ground state.", "r²SCAN+rVV10 puts Cu's and Ag's filled d levels too high, so such a compound's gap is typically 1 to 2 eV too narrow, and can close."], "values": {"r²SCAN_gap_without_the_coupling_eV": 0.79, "r²SCAN_gap_with_the_coupling_eV": 0.68, "valence_top_at": "near k = (0.67, −0.33, 0.33)", "conduction_bottom_at": "near k = (0.67, −0.33, 0.33)", "valence_spin_splitting_meV": 0, "valence_spin_splitting_coefficient_α_eV_Å": 0, "conduction_spin_splitting_meV": 0, "conduction_spin_splitting_coefficient_α_eV_Å": 0}, "structure": {"cell": {"a": 6.751, "c": 15.987}, "sites": [["Cs", "2b", 0, 0, 0], ["Ag", "2c", "1/3", "2/3", 0.25], ["Ce", "2d", "2/3", "1/3", 0.25], ["Cl", "12i", 0.0091, 0.36, 0.6526]], "relaxed_in": "r²SCAN+rVV10", "starting_structure": "a calculated one from the Alexandria database"}, "ground_state": {"method": "r²SCAN+rVV10", "program": "dft", "energy_above_hull_meV_per_atom": 59, "magnetic_order": "none"}, "notes_on_the_results": {"notes": ["Without the coupling, neither edge is a threefold level that lies clear of the other bands, so no split-off energy is given."]}, "run_times": {"this_property": ["r²SCAN single point, 2 runs (18 atoms): 14 s (32 k-points) and 21 s (75 k-points) on 4 vCPUs (AMD EPYC).", "r²SCAN single point with band energies, 2 runs (18 atoms, 48 k-points): 10 s (bands at 16 k-points) and 12 s (bands at 36 k-points) on 16 vCPUs (AMD EPYC).", "r²SCAN+SOC single point with band energies (18 atoms, 32 k-points, with a search for the band edges over many further k-points): 16 s on 16 vCPUs (AMD EPYC).", "Together these used 12 vCPU-minutes."]}}